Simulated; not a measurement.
{"property": "binding of a point defect to a dislocation", "host": "Si", "host_structure": "diamond-cubic", "dislocation": "90° Shockley partial", "burgers_vector": "1/6⟨112⟩, 2.22 Å long", "line": "⟨110⟩", "glide_plane": "{111}", "form": "glide set, with the single-period reconstruction, which in r²SCAN lies 0.06 eV/Å above the lowest form found", "defect": "Ru in place of Si", "series": ["Substitutes for Si, and its vacancy, at the 90° Shockley partial (single period) in Si, by defect", "Ru in place of Si at the dislocations of Si, by dislocation", "Substitutional Ru at the 90° Shockley partial (single period) in diamond-cubic elements, by host"], "definition": "The defect's energy in the perfect crystal less that at its best place found at the core, each over the same cell without it, so that a positive value means attraction. The defect is defined by the atoms added and removed, and may take any shape. The main value has the Fermi level at the middle of each method's own gap, and on each side the charge that HSE06 makes stable there, among those found. The cores' own bands keep their filling.", "cell": "A periodic cell of 576 atoms, 15.4 Å long along the line, has two straight dislocations of opposite sign, joined by a ribbon of intrinsic stacking fault. Each lies 19 Å from the nearest other, and the cell was strained to cancel its mean stress, except along the line. One dislocation takes the defect.", "method": "Plane-wave PAW DFT in our DFT code, at 0 K, with no vibrations or spin–orbit coupling. Every run has a cutoff of 330 eV (the middle of its fade, and below the program's default for many elements) and Gaussian smearing of 0.01 eV. r²SCAN relaxed the structures, at its own lattice. The values in HSE06 and a dielectric-dependent r²SCAN hybrid (8.5% exact exchange, which is 1/ε∞ in r²SCAN) are single points on those. Each supercell's energy follows our DFT code's search for lower electronic states, magnetic ones included. The reference is a perfect supercell of 576 atoms with the same length along the line. Forces are under 0.02 eV/Å, at the k-point (¼, ¼, ¼). Charged cells have Kumagai and Oba's correction, with r²SCAN's static permittivity (a mean of 11.7), and the two cells are aligned by the potential at the atoms farthest from the cores. A charge counts only where our own test finds its carriers bound to the defect, and not spread through the cell or along a core. A carrier that only a hybrid's own relaxation would trap is missed.", "search": "At the core the learned potential PET-MAD made 64 relaxations, from unlike sites and from random leaps. At each charge of the main search another learned potential relaxed 44 starts. DFT relaxed 15 structures: the lowest of those and some sites picked for their strain or bonding, and at other charges its own lowest and some with a bond opened. The perfect crystal was searched likewise, with 4 in DFT.", "known_errors": "This kind of calculation missed its small check against measurements. In Si, r²SCAN binds neutral O 44% and neutral B 90% more strongly than measured, and neutral Au 53% more weakly, though measurements average over sites. A weaker check of sites, mostly against images of nitride alloys, passed with 9 of 10: in eight cases in GaN, AlN and diamond (four from one experiment) r²SCAN puts the solute on the observed side of the core, as its size alone would, and in GaN it picks the dislocation that gathers more Al, but not the one that gathers more Mg. Binding energies in other hosts, and the charge levels, are unchecked. In 15 repeats, a cell with 1.8 times the atoms changed r²SCAN's binding by 0.025 eV (3%) on average, and by up to 0.08 eV (20%) for a charged dopant in GaAs. In 5, a longer line changed it by 0.016 eV (1%) on average. In 29 random cases, two searches from different seeds, one twice as wide and neither with exchanges of atoms, gave main values within 0.05 eV in 25. For a vacancy and an interstitial in SiC they differed by 0.6 and 0.7 eV (19 and 66%). In 6 cases the energy at some charge differed by over 0.1 eV, so the other charges and the levels are less sure. On 67 bindings in 14 semiconductors, r²SCAN in VASP differed by 0.024 eV (2%) on average, and at most by 0.18 eV (43%), for Cu in InP. That leaves out five in which VASP ended in another spin state, and those in which it gave no value. In 58 tests of r²SCAN, PBEsol and RPBE on small cells, these settings gave forces within 0.5% of those at 600 eV with the default cores.", "charge": {"at_the_core": 0, "in_the_perfect_crystal": 0}, "binding_energy_eV": {"r²SCAN": 0.61, "HSE06": 0.77, "dielectric-dependent r²SCAN hybrid": 0.65}, "agreement": "All find attraction. They span 0.16 eV, or 24% of their mean size.", "by_charge": {"+2": {"r²SCAN at the core": "leaves holes in a band", "r²SCAN in the perfect crystal": "leaves holes in a band"}, "0": {"r²SCAN at the core": "5 Si at 2.23–2.65 Å, 0.0 μB", "r²SCAN in the perfect crystal": "4 Si at 2.31 Å, 0.0 μB", "binding_eV": {"r²SCAN": 0.61, "HSE06": 0.77}}, "−1": {"r²SCAN at the core": "6 Si at 2.38–2.69 Å, 1.0 μB", "r²SCAN in the perfect crystal": "not calculated"}, "−2": {"r²SCAN at the core": "6 Si at 2.36–2.60 Å, 0.0 μB", "r²SCAN in the perfect crystal": "leaves electrons in a band"}}, "charge_levels": {"about": "Transitions between the charges that count, in eV above the perfect crystal's valence edge, so with no shallow, hydrogen-like ones. HSE06 has only the charges that r²SCAN makes stable in or near its gap, at the core or in the crystal. The core's are given only within the window in which the clean core stays neutral, as judged by the clean array's bands and by opening a bond to trap two carriers.", "r²SCAN": {"crystal's_gap": 0.77, "in_the_perfect_crystal": "none found", "window": [0.08, 0.59], "at_the_core": {"0/−1": 0.34}, "binding_eV_with_the_Fermi_level_at_the_window's_ends": [0.61, 0.86]}, "HSE06": {"crystal's_gap": 1.15, "in_the_perfect_crystal": "none found", "window": [0.1, 0.98], "at_the_core": {"0/−1": 0.59, "−1/−2": 0.91}, "binding_eV_with_the_Fermi_level_at_the_window's_ends": [0.77, 1.23]}}, "by_place": {"about": "r²SCAN's binding at each unlike place that it relaxed, with the charge 0 there and in the perfect crystal.", "columns": ["x from the core's middle (Å)", "y", "the clean site's volume (% over the crystal's)", "nearest atoms", "binding (eV)"], "rows": [[-1.7, 0.1, 1.1, "5 Si at 2.23–2.65 Å", 0.61], [-0.4, -0.2, 0.0, "6 Si at 2.37–2.76 Å", 0.58], [1.8, 0.1, 0.8, "5 Si at 2.23–2.58 Å", 0.55], [0.6, -0.2, -1.2, "6 Si at 2.37–2.75 Å", 0.38], [-8.3, 9.9, 0.0, "4 Si at 2.31–2.32 Å", 0.01, "between the dislocations"], [-0.4, -3.6, -6.1, "4 Si at 2.27–2.32 Å", -0.03], [0.6, 3.4, 6.3, "4 Si at 2.31–2.39 Å", -0.14]]}, "structures_in_r²SCAN": {"about": "Of the main states. Atoms are given in Å from the guest, with z along the line, and at the core y normal to {111}. The crystal's nearest neighbours are 2.36 Å apart. A Löwdin charge depends on its basis, and suits only a comparison of the two places.", "clean_core": {"period_ang": 3.85, "in_7.70_ang_of_line": {"rings_of_3_4_5_or_7_atoms": {"5": 2, "7": 6}, "atoms_without_their_four_usual_neighbours": {}}, "shortest_and_longest_bonds_ang": {"Si–Si": [2.31, 2.45]}, "least_and_greatest_bond_angle_deg": [97, 134]}, "at_the_core": {"ang_from_the_core's_middle": 1.7, "side": "level with its middle", "clean_site's_Voronoi_volume_percent_over_the_crystal's": 1.1, "clean_site's_neighbours": {"Si": 4}, "electron's_potential_energy_at_the_clean_site_over_the_far_atoms'_eV": -0.16, "nearest_atoms": "5 Si at 2.23–2.65 Å", "ang_off_its_site": 0.47, "host_atoms_that_moved_over_0.3_bonds": 0, "Lowdin_charge_e": 0.15, "moment_added_to_the_cell_muB": 0.0, "atoms": ["Ru 0.00 0.00 0.00", "Si 0.10 -0.71 2.11", "Si 1.00 -0.63 -2.01", "Si 0.06 2.32 0.46", "Si -2.41 -0.47 0.43", "Si 2.52 -0.53 0.61", "Si 0.20 -2.84 -1.42", "Si -0.33 0.29 -3.71", "Si -1.11 3.32 -1.43", "Si 0.19 -3.03 2.40", "Si -3.61 0.31 -1.50", "Si 1.19 -3.81 0.46", "Si 2.28 3.33 0.56", "Si -3.00 -2.79 0.45", "Si 3.99 0.29 -1.09", "Si -0.56 0.29 4.12", "Si -1.12 3.35 2.30"]}, "in_the_perfect_crystal": {"nearest_atoms": "4 Si at 2.31 Å", "ang_off_its_site": 0.0, "host_atoms_that_moved_over_0.3_bonds": 0, "Lowdin_charge_e": 0.07, "moment_added_to_the_cell_muB": 0.0, "relaxation_volume_from_the_cell's_pressure_ang3": -2.9, "atoms": ["Ru 0.00 0.00 0.00", "Si 0.00 2.31 0.00", "Si 1.09 -0.77 1.89", "Si 1.09 -0.77 -1.89", "Si -2.18 -0.77 0.00", "Si 3.33 0.00 1.91", "Si -3.32 0.00 1.92", "Si 1.10 -3.14 1.91", "Si 2.22 3.13 0.00", "Si -1.11 3.13 1.92", "Si 3.33 0.00 -1.92", "Si -0.01 0.00 3.84", "Si -2.21 -3.14 0.00", "Si 1.10 -3.14 -1.92", "Si -1.11 3.13 -1.93", "Si -3.32 0.00 -1.93", "Si -0.01 0.00 -3.84"]}}, "run_times": ["r²SCAN relaxation of the host alone in the dipole's cell, with a search for lower electronic states, in our DFT code (576 atoms): 340 s on 32 vCPUs (AMD EPYC).", "a search of a defect's sites and shapes, with the learned potential PET-MAD, 2 runs (576 atoms): 239 to 403 s each on 16 vCPUs (AMD EPYC, Intel Xeon).", "r²SCAN relaxation of the defect in the dipole's cell, with a search for lower electronic states, in our DFT code, 15 runs (576 atoms): 45 to 56 s each on one H100.", "relaxations with a learned potential, and not DFT, 7 runs (576 atoms): 5 to 10 s each on one shared H100.", "HSE06 single point of the defect in the dipole's cell, with a search for lower electronic states, in our DFT code, 3 runs (576 atoms): 60 to 63 s each on one H100.", "HSE06 single point of the host alone in the dipole's cell, with a search for lower electronic states, in our DFT code (576 atoms): 47 s on one H200.", "r²SCAN relaxation of carriers that the clean core traps, in the dipole's cell, with a search for lower electronic states, in our DFT code, 2 runs (576 atoms): 328 to 1,663 s each on 32 vCPUs (AMD EPYC).", "dielectric-dependent r²SCAN hybrid single point of the defect in the dipole's cell, with a search for lower electronic states, in our DFT code (576 atoms): 81 s on one H100.", "dielectric-dependent r²SCAN hybrid single point of the host alone in the dipole's cell, with a search for lower electronic states, in our DFT code (576 atoms): 59 s on one H200.", "r²SCAN relaxation of the host alone in the perfect supercell, with a search for lower electronic states, in our DFT code (576 atoms): 321 s on 32 vCPUs (AMD EPYC).", "r²SCAN relaxation of the defect in the perfect supercell, with a search for lower electronic states, in our DFT code, 4 runs (576 atoms): 43 to 57 s each on one H100.", "HSE06 single point of the defect in the perfect supercell, with a search for lower electronic states, in our DFT code (576 atoms): 58 s on one H100.", "HSE06 single point of the host alone in the perfect supercell, with a search for lower electronic states, in our DFT code (576 atoms): 47 s on one H100.", "dielectric-dependent r²SCAN hybrid single point of the defect in the perfect supercell, with a search for lower electronic states, in our DFT code (576 atoms): 72 s on one H100.", "dielectric-dependent r²SCAN hybrid single point of the host alone in the perfect supercell, with a search for lower electronic states, in our DFT code (576 atoms): 56 s on one H200."]}